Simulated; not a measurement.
{"property": "capture of carriers at a defect's level", "host": "α-Al₂O₃", "formula": "Al2O3", "space_group": "R-3c", "defect": "Ge on a site of Al next to Y on a site of Al", "symbol": "Ge_Al–Y_Al", "level": "(0/-1)", "series": ["Capture at the levels of Ge_Al–Y_Al in α-Al₂O₃", "Capture at the (0/-1) level of Ge_Al in α-Al₂O₃, alone and with a neighbouring defect", "Capture at the (0/-1) level of Y_Al in α-Al₂O₃, alone and with a neighbouring defect"], "method": "Every value is calculated by DFT, and not measured, in our plane-wave PAW DFT code. Each is under its method's name: the screened hybrid HSE06; DD-r²SCAN, which is r²SCAN with a share of 1/ε∞ = 0.322 of unscreened exact exchange; the middle-range hybrid HISS; or plain r²SCAN, whose gap is too narrow. The cell has 190 sites, on r²SCAN's lattice, with one mean-value k-point and smooth cutoffs centred on 510 eV (HSE06 and HISS) and 540 eV (DD-r²SCAN and r²SCAN). Each charge's start came from a search of many sites, shapes and spins in r²SCAN and HSE06, on an earlier build. HSE06 relaxed those starts. To find two states that a downhill path joins, one charge's structure is then given the other charge and relaxed. Each method relaxed both states at those spins, and followed each along the line through the minima, with closed shells kept unpolarised. Lower electronic states were searched for at both minima's structures, and not at the other points. The points take a looser SCF tolerance than the default, which moved a test's energy by under 0.2 meV. Where the carrier leaves its orbital on the defect, the difference of the two curves is extended as a straight line. Levels have Kumagai and Oba's correction (Phys. Rev. B 89, 195205), and count from that method's own band edges. The ions beyond the cell are added, as a second vibration that a point charge displaces, to the relaxation energies, Huang–Rhys factors, light, barriers and cross-sections. Cross-sections follow Alkauskas, Yan and Van de Walle (Phys. Rev. B 90, 075202), on each method's anharmonic curves. All take HSE06's electron–phonon coupling with the bands within 26 meV of the edge, uncorrected for the cell's charge, and a point charge's Sommerfeld factor at HSE06's harmonic mean mass. That analysis is by our own code. There is no spin–orbit coupling, dispersion term, vibrational entropy or narrowing of the gap by vibrations.", "lab_check": {"result": "This kind missed most of the marks that were set before it was compared with measurements. Only its levels passed. The figures are HSE06's, mostly for Si, Ge and GaN, and no gate oxide or silicon nitride was checked.", "levels": "Passed in HSE06 and DD-r²SCAN, and missed in the other two. 55 of 57 were found, and missed by 0.13 eV on average (10% of the gap), and by up to 0.67. DD-r²SCAN's missed by 0.13, HISS's by 0.18 and r²SCAN's by 0.28. Differences within a host missed by 0.14 eV, which is 90% of their mean size, though those over 0.2 eV had the right sign in 93% of pairs. The only three in oxides (Ga₂O₃ and ZnO) were all about 0.4 eV too shallow (34 to 71% of their depth). HSE06's gaps of GaN and AlN are 8% too narrow, and the other hybrids' 5 to 16% too wide. Oxides' gaps may be further off.", "relaxation_energies": "Missed. 20 were too large by 0.17 eV on average (53% of the measured mean), as an offset and not a factor, and the other hybrids' were larger still. In GaN about 0.07 eV of that comes from how the measured ones are defined. Changes within a host were good to 28%, and those over 0.1 eV had the right sign in 96% of pairs. Ten phonon energies were 37% too low, largely as they leave out the ions beyond the cell.", "light": "Missed. All 16 energies were too low, by 0.45 eV on average (17%; DD-r²SCAN's missed by 12% and HISS's by 11%) and by up to 1.3 in ZnO, though changes over 0.2 eV within a host all had the right sign. Ten widths in GaN were within 11% on average, but their order was unreliable.", "cross_sections": "Missed badly. 30 of 44 got a value. The 16 that release under three times their relaxation energy were off by a median factor of 10, and by up to 10⁵. The other 14 were off by a median factor of about 6,000, and by up to 10¹⁰ or more, nearly all too low, as were all 7 at attractive centres.", "barriers": "Missed. The cross-sections' own had a value for only 11, which missed by 0.02 eV on average, or as much as their size. Of the 16 classical barriers on the curves, 8 were under 0.1 eV, and the rest were 0.12 to 2.3 eV. So a high barrier or a small cross-section here doesn't show that the real capture is slow."}, "known_error": "A random sample, of 69 levels of 25 defects, was repeated in HSE06 in a cell about twice as large, at one k-point. In gaps over 2 eV the levels moved by 0.3% of the gap on average, the relaxation energies by 1.5% of their mean and the barriers by 5% of theirs. In narrower gaps those were 1.3%, 7% and 27%, the last mostly in a few cases. Cross-sections typically moved under twofold, but at worst by over 10⁵ (in Ge). By the later, fuller set of those repeats, about one in nine distances between the minima, and one in seven Huang–Rhys factors, moved by 10% or more. Searching 26 crossings in all coordinates changed their barriers by about 20% of their mean, and lowered 5 by over 0.1 eV. In a small cell, VASP's HSE06 repeated 172 sums of the two relaxation energies to 0.3% of their mean in the wider gaps, and to 0.5% in the narrower. In one more it ended in another electronic state, and was 55% higher. A barrier that rests on an extended curve is rough. Searching 61 defects again, with three times the random moves, found a lower state at 7 of their 183 stable charges (4%).", "definitions": "Q is the mass-weighted distance along the straight line from the higher charge's minimum (x = 0) to the lower's (x = 1). A charge's relaxation energy is its energy at the other's structure above its own minimum. Its phonon energy is from the cell's curvature along Q about that minimum, and its Huang–Rhys factor counts the phonons in its relaxation. A barrier on the curves is the least classical energy at which the two states meet, with the carrier at its band's edge. Tunnelling or a crossing off the line can make a real activation energy far lower, and a repulsive centre's field adds to it. Marcus's is (released − λ)²/4λ, for the mean relaxation energy λ, where the two are within twofold. A capture is inverted if it releases more than the final charge's relaxation energy. Light's energies are vertical ones, between the level and that band's edge. They're given where they lie in the gap and both charges keep the carrier on the defect, and don't show that it glows. A width is at half height, for a Gaussian. It takes one vibration along the line for all those in the cell, and so is narrower than they would give wherever soft and stiff ones both take part. A cross-section is for direct capture by many phonons alone, into one final structure, and is the coefficient over √(3kT/m), with the density-of-states mass. It leaves out capture through excited or hydrogen-like states, other vibrations, Auger capture and light, so a real one can be far larger. The carrier is taken to be in its band, though many oxides trap holes by themselves. A host's atom between the sites, with an empty site beside it, has sometimes just swung aside by about 1 Å, with its bonds whole. A small v is a vacancy.", "notes_with_values_in_HSE06_unless_they_name_another_method": ["Some of these results are doubtful; see the notes after them."], "band_gap_eV": {"HSE06": 8.11, "DD-r²SCAN": 10.15, "HISS": 9.45, "r²SCAN": 7.15}, "level_above_valence_band_eV": {"HSE06": 5.19, "DD-r²SCAN": 6.38, "HISS": 5.85, "r²SCAN": 4.45}, "distance_between_the_minima_u½Å": {"HSE06": 2.14, "DD-r²SCAN": 2.25, "HISS": 2.19, "r²SCAN": 2.12}, "longest_move_of_an_atom_Å": {"HSE06": 0.17, "DD-r²SCAN": 0.18, "HISS": 0.17, "r²SCAN": 0.17}, "part_of_each_relaxation_energy_from_ions_beyond_the_cell_eV": 0.39, "states": [{"charge": 0, "net_spin_μB": 1, "structure_in_HSE06": "One Ge lies on a 6-fold site of Al, with 6 O at 1.96 to 2.14 Å. One Y lies 0.31 Å from a 6-fold site of Al, with 7 O at 2.06 to 3.06 Å. Those two atoms are 3.41 Å apart.", "relaxation_energy_eV": {"HSE06": 1.66, "DD-r²SCAN": 1.78, "HISS": 1.8, "r²SCAN": 1.59}, "phonon_energy_meV": {"HSE06": 50, "DD-r²SCAN": 51, "HISS": 52, "r²SCAN": 49}, "Huang_Rhys_factor": {"HSE06": 29.0, "DD-r²SCAN": 31.0, "HISS": 31.0, "r²SCAN": 28.0}}, {"charge": -1, "net_spin_μB": 0, "structure_in_HSE06": "One Ge lies on a 6-fold site of Al, with 6 O at 2.05 to 2.32 Å. One Y lies 0.33 Å from a 6-fold site of Al, with 8 O at 2.05 to 3.07 Å. Those two atoms are 3.46 Å apart.", "relaxation_energy_eV": {"HSE06": 1.78, "DD-r²SCAN": 1.92, "HISS": 1.94, "r²SCAN": 1.7}, "phonon_energy_meV": {"HSE06": 49, "DD-r²SCAN": 49, "HISS": 50, "r²SCAN": 49}, "Huang_Rhys_factor": {"HSE06": 32.0, "DD-r²SCAN": 35.0, "HISS": 34.0, "r²SCAN": 31.0}}], "electron_capture": {"reaction": "Ge_Al–Y_Al(0) + e⁻ → Ge_Al–Y_Al(-1)", "centre": "neutral", "energy_released_eV": {"HSE06": 2.92, "DD-r²SCAN": 3.77, "HISS": 3.6, "r²SCAN": 2.7}, "Marcus's_barrier_eV": {"HSE06": 0.21, "DD-r²SCAN": 0.5, "HISS": 0.4, "r²SCAN": 0.17}, "emitted_light_eV": {"HSE06": 1.15, "DD-r²SCAN": 1.85, "HISS": 1.65, "r²SCAN": 1.0}, "its_width_at_0_K_eV": {"HSE06": 0.79, "DD-r²SCAN": 0.82, "HISS": 0.83, "r²SCAN": 0.77}, "absorbed_light_that_frees_the_carrier_eV": {"HSE06": 4.59, "DD-r²SCAN": 5.56, "HISS": 5.4, "r²SCAN": 4.29}, "direct_multiphonon_cross_section_at_300_K_cm²": {"HSE06": 5.6e-16, "DD-r²SCAN": 3.2e-18, "HISS": 2.3e-17, "r²SCAN": 1.2e-15}, "its_range_among_the_hybrids_in_decades": 2.2, "in_HSE06": {"coupling_eV_per_u½Å": 0.088, "coupling_taken_at": "Ge_Al–Y_Al(-1)", "Sommerfeld_factor_at_300_K": 1.0, "coefficient_at_300_K_cm³_per_s": 1.1e-08, "cross_section_cm²": {"150 K": 4.6e-16, "450 K": 8.6e-16}, "its_activation_energy_near_300_K_eV": 0.02}}, "hole_capture": {"reaction": "Ge_Al–Y_Al(-1) + h⁺ → Ge_Al–Y_Al(0)", "centre": "attractive", "energy_released_eV": {"HSE06": 5.19, "DD-r²SCAN": 6.38, "HISS": 5.85, "r²SCAN": 4.45}, "barrier_on_the_curves_eV": {"HSE06": "over 2.5", "DD-r²SCAN": "over 2.5", "HISS": "over 2.5"}, "Marcus's_barrier_eV": {"HSE06": 1.75, "DD-r²SCAN": "over 2.5", "HISS": 2.11, "r²SCAN": 1.19}, "emitted_light_eV": {"HSE06": 3.53, "DD-r²SCAN": 4.59, "HISS": 4.05, "r²SCAN": 2.86}, "its_width_at_0_K_eV": {"HSE06": 0.73, "DD-r²SCAN": 0.75, "HISS": 0.76, "r²SCAN": 0.71}, "absorbed_light_that_frees_the_carrier_eV": {"HSE06": 6.97, "DD-r²SCAN": 8.3, "HISS": 7.79, "r²SCAN": 6.15}, "doubts_on_the_cross_section": "In HSE06 the capture releases over three times its relaxation energy, where one vibration gives far too little, and other routes usually take over. An attractive centre often captures much faster through its hydrogen-like states.", "direct_multiphonon_cross_section_at_300_K_cm²": {"HSE06": "under 1e-24", "DD-r²SCAN": "under 1e-24", "HISS": "under 1e-24", "r²SCAN": 1.7e-24}, "in_HSE06": {"coupling_eV_per_u½Å": 0.034, "coupling_taken_at": "Ge_Al–Y_Al(0)", "Sommerfeld_factor_at_300_K": 15.0}}, "agreement_between_methods": {"the_level_lies": {"in the gap's upper half": "HSE06, DD-r²SCAN, HISS and r²SCAN"}, "the_lower_barrier_on_the_curves_is": {"the electron's": "HSE06, DD-r²SCAN, HISS and r²SCAN"}, "the_electron's_capture_is": {"inverted": "HSE06, DD-r²SCAN, HISS and r²SCAN"}, "the_hole's_capture_is": {"inverted": "HSE06, DD-r²SCAN, HISS and r²SCAN"}, "range_of_λ_among_the_hybrids_as_percent_of_its_mean": 8}, "atoms_in_HSE06": {"orbital_that_takes_the_carrier": "By Löwdin's projections at x = 0.5 and one k-point, which can make like atoms differ, it has 44% on Ge1 (mostly s), 13% on O3 (mostly p), 11% on O4 (mostly p) and 10% on O1 (mostly p), and 1% on the half of the atoms that is furthest from the defect.", "bonds_and_near_distances_that_change_most_Å_from_0_to_-1": ["O7–Ge1 2.094 → 2.291", "O8–Ge1 2.141 → 2.319", "O2–Ge1 1.967 → 2.141", "O3–Ge1 1.984 → 2.098", "O4–Ge1 2.050 → 2.151", "O1–Ge1 1.964 → 2.054"], "columns": "atom | place at x = 0, in Å from the defect's middle | move to x = 1, in Å | moments at x = 0 and 1, in μB | Bader charges likewise", "nearest_atoms": ["Ge1 | 0.03 -1.40 -0.98 | 0.00 0.02 -0.17 | 0.36 0.00 | 1.95 1.42", "Y1 | -0.03 1.40 0.98 | 0.00 -0.03 -0.02 | 0.01 0.00 | 2.21 2.20", "O1 | 1.82 -1.24 -1.77 | 0.16 0.02 0.00 | 0.11 0.00 | -1.61 -1.67", "O2 | 0.92 -0.36 0.44 | 0.05 0.01 0.05 | 0.05 0.00 | -1.55 -1.57", "O3 | -0.85 -3.01 -1.74 | -0.08 -0.14 0.00 | 0.14 0.00 | -1.60 -1.67", "O4 | -1.02 0.22 -1.67 | -0.09 0.14 0.00 | 0.13 0.00 | -1.61 -1.67", "O5 | -2.01 1.54 0.42 | -0.01 0.02 0.01 | 0.00 0.00 | -1.65 -1.66", "O6 | 1.06 3.06 0.41 | -0.01 -0.01 0.00 | 0.00 0.00 | -1.65 -1.65", "O7 | 0.69 -2.74 0.50 | 0.01 -0.04 0.06 | 0.04 0.00 | -1.63 -1.67", "O8 | -1.51 -1.29 0.50 | -0.04 0.02 0.04 | 0.05 0.00 | -1.64 -1.67", "O9 | -0.83 2.70 2.67 | 0.00 0.00 0.00 | 0.00 0.00 | -1.67 -1.68", "O10 | -0.74 0.06 2.68 | 0.01 0.00 0.00 | 0.00 0.00 | -1.68 -1.67", "O11 | 1.50 1.45 2.67 | 0.00 0.00 0.01 | 0.00 0.00 | -1.68 -1.68"]}, "curves_in_HSE06": {"columns": "x | Q in u½Å | the cell's energy in eV above its own minimum, of Ge_Al–Y_Al(0) | of Ge_Al–Y_Al(-1). Brackets mark a point that the curve leaves out, as one charge's electrons are changing their state there or before it, and a dash one that wasn't obtained.", "points": ["-1.38 | -2.94 | 2.446 | –", "-0.99 | -2.12 | 1.383 | (4.652)", "-0.65 | -1.39 | 0.603 | (3.541)", "-0.32 | -0.69 | 0.147 | 2.389", "0.00 | 0.00 | 0.000 | 1.381", "0.25 | 0.53 | 0.085 | 0.774", "0.50 | 1.07 | 0.332 | 0.341", "0.75 | 1.60 | 0.730 | 0.084", "1.00 | 2.14 | 1.267 | 0.000", "1.32 | 2.83 | 2.139 | 0.134", "1.68 | 3.60 | 3.334 | 0.589", "2.07 | 4.42 | 4.795 | 1.385", "2.48 | 5.31 | 6.568 | 2.581"]}, "host_crystal": {"primitive_cell_Å": ["-4.7596 0.0000 0.0000", "2.3798 -4.1219 0.0000", "-2.3798 1.3740 4.3321"], "supercell_matrix": [[-2, -3, -1], [0, 2, -1], [3, 0, -1]], "nearest_image_Å": 12.7, "means_over_directions_in_r²SCAN": {"optical_permittivity": 3.1, "static_permittivity": 10.1, "mean_longitudinal_optical_phonon_meV": 108}, "masses_of_one_band_and_valley_in_HSE06": {"electron": {"density_of_states": 0.38, "harmonic_mean": 0.38}, "hole": {"density_of_states": 2.1, "harmonic_mean": 0.9}}}, "notes_on_the_results": {"notes_with_values_in_HSE06_unless_they_name_another_method": ["This Ge_Al–Y_Al(0) lies 0.03 eV above the lowest that was found at that charge. The level between the two charges' lowest states is at 5.22 eV from the valence band's edge.", "Ge_Al–Y_Al(0) is never the lowest charge (a negative U), by at least 0.42 eV: +1 and -1 are equal at 5.64 eV from the valence band's edge."]}, "run_times": ["HSE06 relaxation and search for lower electronic states in our DFT code, 3 runs (190 atoms): 23 to 31 s each on one H100.", "HSE06 in our DFT code: both charges' relaxations, the points of both curves, and the searches for lower electronic states (190 atoms): 148 s on one H100.", "HSE06 relaxation of the perfect supercell, and band edges in the primitive cell, in our DFT code (190 atoms): 22 s on one H200.", "HSE06 electron–phonon couplings with the band edges in our DFT code (190 atoms): 109 s on one H100.", "DD-r²SCAN in our DFT code: both charges' relaxations, the points of both curves, and the searches for lower electronic states (190 atoms): 207 s on one H100.", "DD-r²SCAN relaxation of the perfect supercell, and band edges in the primitive cell, in our DFT code (190 atoms): 14 s on one H200.", "HISS in our DFT code: both charges' relaxations, the points of both curves, and the searches for lower electronic states (190 atoms): 314 s on one H100.", "HISS relaxation of the perfect supercell, and band edges in the primitive cell, in our DFT code (190 atoms): 28 s on one H200.", "r²SCAN in our DFT code: both charges' relaxations, the points of both curves, and the searches for lower electronic states (190 atoms): 622 s on 32 vCPUs (AMD EPYC 9755).", "r²SCAN relaxation of the perfect supercell, and band edges in the primitive cell, in our DFT code (190 atoms): 12 s on 32 vCPUs (AMD EPYC)."]}